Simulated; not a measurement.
{"formula": "CsAuSe", "space_group": "Cmcm", "property": "band gap", "method": {"name": "HSE06, without phonons or spin–orbit coupling, but for the values that name the coupling", "program": "dft", "known_error": "In our tests on 150 semiconductors to which it gave 1 to 4 eV, HSE06 missed the measured gap by 0.3 eV on average, and was up to about 1 eV too narrow in ionic ones."}, "notes": ["HSE06's band edges were sought on its k-mesh, at points where the ground state's bands lie at or near their edges, and where its own levels pointed to a narrower gap. So a place that symmetry doesn't fix is usually taken from those bands, and is only rough.", "The change that spin–orbit coupling makes to the gap is from HSE06 made self-consistent with it.", "In our tests on 16 gaps under 4 eV, HSE06 with the coupling was 0.2 eV narrower than measured on average, and it can be 1 eV narrower in an ionic crystal.", "Coordinates of k are in the reciprocal axes of the conventional cell."], "caution": "The crystal's structure or ground state is in some doubt; see the notes after the results.", "structure": {"cell": {"a": 7.095, "b": 8.64, "c": 6.821}, "sites": [["Cs", "4c", 0, 0.3722, 0.25], ["Au", "4a", 0, 0, 0], ["Se", "4c", 0, 0.799, 0.25]], "relaxed_in": "r²SCAN+rVV10", "starting_structure": "a measured one from the Crystallography Open Database"}, "values": {"band_gap_eV": 2.58, "gap_type": "indirect", "valence_top_at": "zone-boundary point k = (0, 1, 0)", "conduction_bottom_at": "near k = (0, 0.17, 0)", "least_direct_gap_eV": 2.87, "least_direct_gap_at": "near k = (0, 0.17, 0)", "band_gap_with_spin_orbit_eV": 2.48, "least_direct_gap_with_spin_orbit_eV": 2.77}, "ground_state": {"method": "r²SCAN+rVV10", "program": "dft", "energy_above_hull_meV_per_atom": 0, "band_gap_eV": 2.03, "band_gap_with_spin_orbit_eV": 1.92, "magnetic_order": "none"}, "notes_on_the_results": {"notes": ["The remaining notes are on the crystal's structure and ground state.", "Learned potentials relaxed some other structures of this formula and put them higher, and DFT didn't calculate them, so one may still be lower."]}, "run_times": {"this_property": ["HSE06 single point with band energies, 2 runs (6 atoms, bands at 3 k-points): 8 s (3×3×3 k-mesh) and 15 s (48 k-points) on 16 vCPUs (AMD EPYC).", "HSE06+SOC single point with band energies (6 atoms, 3×3×3 k-mesh, bands at 3 k-points): 43 s on 16 vCPUs (AMD EPYC).", "Together these used 18 vCPU-minutes."]}}